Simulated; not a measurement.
{"formula": "Fe2Rh3", "space_group": "I4/mmm", "property": "magnetic moments under pressure", "method": {"name": "r²SCAN, from cells of slightly less and more volume with the shape and atoms relaxed, at 0 K", "program": "dft", "known_error": "In our tests of r²SCAN on three strongly magnetic metals, the net moment's fall with pressure was within 12% of the measured one in two of them, but three times too small in YFe₂, and in 29 crystals whose d ln m/d ln V was 1 or more, another meta-GGA found no magnetic order in half, and typically differed by a factor of two in the rest."}, "notes": ["The remaining notes are on the crystal's structure and ground state.", "r²SCAN puts the magnetic metals Cr, Fe and Co too low in energy beside many of their compounds, so one that has been made can seem unstable, most of all where that element is among its competing phases.", "r²SCAN can give a metal moments that are too large, or that the real one lacks, and can choose the wrong order."], "caution": "The crystal's structure or ground state is in some doubt; see the notes after the results.", "structure": {"cell": {"a": 2.978, "c": 15.386}, "sites": [["Fe", "4e", 0, 0, 0.4003], ["Rh", "2a", 0, 0, 0], ["Rh", "4e", 0, 0, 0.1907]], "relaxed_in": "r²SCAN", "starting_structure": "a calculated one from the Alexandria database"}, "values": {"log_moment_slope_with_log_volume": 0.27, "hydrostatic_bulk_modulus_GPa": 218}, "ground_state": {"method": "r²SCAN", "program": "dft", "energy_above_hull_meV_per_atom": 12, "magnetic_order": "ferromagnetic"}, "notes_on_the_results": {"notes": ["With 2% less and more volume (steps of 0.02 in ln V), and the shape and atoms relaxed, in the same magnetic order, the pressure changes by +4.58 and −4.15 GPa, which is a bulk modulus of 218 GPa. Each 1% of volume changes a by 0.32% and c by 0.36%.", "The integral of the spin density's size, which is 2.13 μB per atom, changes by −0.55% when squeezed and by +0.54% when stretched, so d ln m/d ln V is 0.27. The net moment changes by −0.028 and +0.027 μB per formula unit.", "The remaining notes are on the crystal's structure and ground state.", "The crystal's relaxation moved far from the starting structure.", "The ground state leaves out spin–orbit coupling, which is strong on Rh, and can change or remove the moments, and with them the order and any gap."]}, "run_times": {"this_property": ["r²SCAN relaxation in a fixed cell, 5 runs (5 atoms, 1,600 k-points, spin-polarised): from 10 s (1 step) to 18 s (3 steps) on 16 vCPUs (AMD EPYC), summing to 73 s."]}}